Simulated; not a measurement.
{"formula": "YGa2Si", "space_group": "P4/mmm", "property": "Bader charges", "method": {"name": "r²SCAN, with Bader's analysis of the density", "program": "our DFT code", "known_error": "In our tests on over 100 crystals, our DFT code's and VASP's mean charges of an element differed by 0.01 e in the median, and by about 0.3 e at most, in perchlorates, where our DFT code's match a calculation with all the electrons."}, "notes": ["A Bader charge is not an oxidation state: in a salt it's usually smaller, and in an alloy it also counts how the atoms share the space.", "Our own script averages the atoms' charges, and gives any maximum of the density on a bond between two like atoms of a non-metal or metalloid to those atoms.", "Electrons between the atoms, as in an electride, count as an atom's unless the density has a maximum there."], "structure": {"cell": {"a": 4.156, "c": 4.351}, "sites": [["Y", "1a", 0, 0, 0], ["Ga", "2e", 0, 0.5, 0.5], ["Si", "1c", 0.5, 0.5, 0]], "relaxed_in": "r²SCAN", "starting_structure": "a calculated one from the Alexandria database"}, "values": {"mean_charges_e": {"Y": 1.52, "Ga": -0.34, "Si": -0.85}, "mean_basin_volumes_Å3": {"Y": 14.7, "Ga": 19.2, "Si": 22.1}}, "ground_state": {"method": "r²SCAN", "program": "our DFT code", "energy_above_hull_meV_per_atom": 174, "magnetic_order": "none"}, "run_times": {"this_property": ["Our DFT code, r²SCAN single point with Bader charges (4 atoms, 2,662 k-points): 19 s on 4 vCPUs (Intel Xeon)."]}}